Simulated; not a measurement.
{"series": "on α-cristobalite SiO₂(101) with 4.9 single silanols per nm²: M(acac)₂ binds at O–H and loses acac as Hacac", "what_changes": "the central atom M", "about": "These values are gathered from the members' own records, and the series may have further members that aren't given here. A pair of members is compared in the methods that have both. The methods disagree on it if two put it in opposite orders, each by more than any stated margin, and it's otherwise too close to tell if one is within that margin. Signs are counted likewise. A percentage is null where the mean size is within the margin. Agreement between methods doesn't show that they're right.", "quantities": [{"quantity": "the barrier from the lowest earlier minimum on the surface to the saddle, in eV", "methods_and_checks": ["Plane-wave PAW DFT on slabs in the DFT code, with no zero-point terms. A learned potential proposed the structures, r²SCAN+rVV10 converged them, and any other method is a single point on those. This sort of step missed our check against measurements. Against 4 measured apparent activation energies, of silanes with silica's OH and of water with Al–CH₃, with zero-point terms added, r²SCAN+rVV10 was off by 0.27 eV on average (31% of their mean size), and too low in 2. On the same structures the error was 0.26 eV (30%) in HSE06-D3(BJ), 0.28 eV (33%) in rev-vdW-DF2, 0.48 eV (56%) in RPBE. Of 5 differences over 0.3 eV between those cases, r²SCAN+rVV10 had the right sign in 3, and was off by 0.45 eV (55%) on average. One reference was measured in supercritical CO₂, and one is our slope through two measured rates. No barrier of a metal precursor, or on a nitride, was checked. As a rough test of energies, one molecule's ligand exchanges in r²SCAN+rVV10 released this share of a whole cycle's measured heat, which includes the film's condensation: 72% for Al₂O₃. RPBE has no dispersion term, so can put a state that dispersion binds, as it does a large adsorbed molecule, far too high. The methods' agreement is therefore also counted without it."], "members": [{"member": "Co", "note": "Its own record lists a doubt.", "r²SCAN+rVV10": 0.42, "HSE06-D3(BJ)": 0.4, "rev-vdW-DF2": 0.4, "RPBE": 0.48, "ωB97M-V": 0.48}, {"member": "Cu", "r²SCAN+rVV10": 0.58, "HSE06-D3(BJ)": 0.61, "rev-vdW-DF2": 0.65, "RPBE": 0.61, "ωB97M-V": 0.57}, {"member": "Ni", "note": "Its own record lists a doubt.", "r²SCAN+rVV10": 1.05, "HSE06-D3(BJ)": 0.87, "rev-vdW-DF2": 1.17, "RPBE": 1.12, "ωB97M-V": 0.95}], "agreement": {"margin": 0.03, "all methods but RPBE": {"on_each_member's_sign": {"agree": 3, "disagree": 0}, "on_each_pair's_order": {"agree": 3, "disagree": 0}}, "all methods": {"on_each_member's_sign": {"agree": 3, "disagree": 0}, "on_each_pair's_order": {"agree": 3, "disagree": 0}}, "HSE06-D3(BJ) against r²SCAN+rVV10": {"on_each_member's_sign": {"agree": 3, "disagree": 0}, "on_each_pair's_order": {"agree": 3, "disagree": 0}, "mean_difference": -0.0567, "mean_absolute_difference_as_percent_of_the_mean_size": 11.2, "mean_absolute_difference_in_changes_between_members_as_percent_of_their_mean_size": 33.3}, "rev-vdW-DF2 against r²SCAN+rVV10": {"on_each_member's_sign": {"agree": 3, "disagree": 0}, "on_each_pair's_order": {"agree": 3, "disagree": 0}, "mean_difference": 0.0567, "mean_absolute_difference_as_percent_of_the_mean_size": 10.2, "mean_absolute_difference_in_changes_between_members_as_percent_of_their_mean_size": 22.2}, "ωB97M-V against r²SCAN+rVV10": {"on_each_member's_sign": {"agree": 3, "disagree": 0}, "on_each_pair's_order": {"agree": 3, "disagree": 0}, "mean_difference": -0.0167, "mean_absolute_difference_as_percent_of_the_mean_size": 8.3, "mean_absolute_difference_in_changes_between_members_as_percent_of_their_mean_size": 25.4}, "RPBE against r²SCAN+rVV10": {"on_each_member's_sign": {"agree": 3, "disagree": 0}, "on_each_pair's_order": {"agree": 3, "disagree": 0}, "mean_difference": 0.0533, "mean_absolute_difference_as_percent_of_the_mean_size": 7.8, "mean_absolute_difference_in_changes_between_members_as_percent_of_their_mean_size": 6.3}}}, {"quantity": "the largest rise on the whole way from the reactants to the products, any desorption included, in eV", "methods_and_checks": ["Plane-wave PAW DFT on slabs in the DFT code, with no zero-point terms. A learned potential proposed the structures, r²SCAN+rVV10 converged them, and any other method is a single point on those. This sort of step missed our check against measurements. Against 4 measured apparent activation energies, of silanes with silica's OH and of water with Al–CH₃, with zero-point terms added, r²SCAN+rVV10 was off by 0.27 eV on average (31% of their mean size), and too low in 2. On the same structures the error was 0.26 eV (30%) in HSE06-D3(BJ), 0.28 eV (33%) in rev-vdW-DF2, 0.48 eV (56%) in RPBE. Of 5 differences over 0.3 eV between those cases, r²SCAN+rVV10 had the right sign in 3, and was off by 0.45 eV (55%) on average. One reference was measured in supercritical CO₂, and one is our slope through two measured rates. No barrier of a metal precursor, or on a nitride, was checked. As a rough test of energies, one molecule's ligand exchanges in r²SCAN+rVV10 released this share of a whole cycle's measured heat, which includes the film's condensation: 72% for Al₂O₃. RPBE has no dispersion term, so can put a state that dispersion binds, as it does a large adsorbed molecule, far too high. The methods' agreement is therefore also counted without it."], "members": [{"member": "Co", "note": "Its own record lists a doubt.", "r²SCAN+rVV10": 1.59, "HSE06-D3(BJ)": 1.49, "rev-vdW-DF2": 1.29, "RPBE": 1.01, "ωB97M-V": 1.64}, {"member": "Cu", "r²SCAN+rVV10": 1.78, "HSE06-D3(BJ)": 1.74, "rev-vdW-DF2": 1.58, "RPBE": 0.7, "ωB97M-V": 1.73}, {"member": "Ni", "note": "Its own record lists a doubt.", "r²SCAN+rVV10": 1.52, "HSE06-D3(BJ)": 1.17, "rev-vdW-DF2": 2.03, "RPBE": 1.3, "ωB97M-V": 1.24}], "agreement": {"margin": 0.03, "all methods but RPBE": {"on_each_member's_sign": {"agree": 3, "disagree": 0}, "on_each_pair's_order": {"agree": 1, "disagree": 2}}, "all methods": {"on_each_member's_sign": {"agree": 3, "disagree": 0}, "on_each_pair's_order": {"agree": 0, "disagree": 3}}, "HSE06-D3(BJ) against r²SCAN+rVV10": {"on_each_member's_sign": {"agree": 3, "disagree": 0}, "on_each_pair's_order": {"agree": 3, "disagree": 0}, "mean_difference": -0.163, "mean_absolute_difference_as_percent_of_the_mean_size": 10.0, "mean_absolute_difference_in_changes_between_members_as_percent_of_their_mean_size": 119.2}, "rev-vdW-DF2 against r²SCAN+rVV10": {"on_each_member's_sign": {"agree": 3, "disagree": 0}, "on_each_pair's_order": {"agree": 1, "disagree": 2}, "mean_difference": 0.00333, "mean_absolute_difference_as_percent_of_the_mean_size": 20.7, "mean_absolute_difference_in_changes_between_members_as_percent_of_their_mean_size": 311.5}, "ωB97M-V against r²SCAN+rVV10": {"on_each_member's_sign": {"agree": 3, "disagree": 0}, "on_each_pair's_order": {"agree": 3, "disagree": 0}, "mean_difference": -0.0933, "mean_absolute_difference_as_percent_of_the_mean_size": 7.8, "mean_absolute_difference_in_changes_between_members_as_percent_of_their_mean_size": 126.9}, "RPBE against r²SCAN+rVV10": {"on_each_member's_sign": {"agree": 3, "disagree": 0}, "on_each_pair's_order": {"agree": 0, "disagree": 3}, "mean_difference": -0.627, "mean_absolute_difference_as_percent_of_the_mean_size": 38.4, "mean_absolute_difference_in_changes_between_members_as_percent_of_their_mean_size": 330.8}}}, {"quantity": "the saddle's energy from the gas, in eV", "methods_and_checks": ["Plane-wave PAW DFT on slabs in the DFT code, with no zero-point terms. A learned potential proposed the structures, r²SCAN+rVV10 converged them, and any other method is a single point on those. This sort of step missed our check against measurements. Against 4 measured apparent activation energies, of silanes with silica's OH and of water with Al–CH₃, with zero-point terms added, r²SCAN+rVV10 was off by 0.27 eV on average (31% of their mean size), and too low in 2. On the same structures the error was 0.26 eV (30%) in HSE06-D3(BJ), 0.28 eV (33%) in rev-vdW-DF2, 0.48 eV (56%) in RPBE. Of 5 differences over 0.3 eV between those cases, r²SCAN+rVV10 had the right sign in 3, and was off by 0.45 eV (55%) on average. One reference was measured in supercritical CO₂, and one is our slope through two measured rates. No barrier of a metal precursor, or on a nitride, was checked. As a rough test of energies, one molecule's ligand exchanges in r²SCAN+rVV10 released this share of a whole cycle's measured heat, which includes the film's condensation: 72% for Al₂O₃. RPBE has no dispersion term, so can put a state that dispersion binds, as it does a large adsorbed molecule, far too high. The methods' agreement is therefore also counted without it."], "members": [{"member": "Co", "note": "Its own record lists a doubt.", "r²SCAN+rVV10": -0.92, "HSE06-D3(BJ)": -0.97, "rev-vdW-DF2": -0.6, "RPBE": 1.01, "ωB97M-V": -0.99}, {"member": "Cu", "r²SCAN+rVV10": -1.04, "HSE06-D3(BJ)": -1.12, "rev-vdW-DF2": -0.8, "RPBE": 0.7, "ωB97M-V": -1.06}, {"member": "Ni", "note": "Its own record lists a doubt.", "r²SCAN+rVV10": -0.34, "HSE06-D3(BJ)": -0.58, "rev-vdW-DF2": -0.07, "RPBE": 1.3, "ωB97M-V": -0.47}], "agreement": {"margin": 0.03, "all methods but RPBE": {"on_each_member's_sign": {"agree": 3, "disagree": 0}, "on_each_pair's_order": {"agree": 3, "disagree": 0}}, "all methods": {"on_each_member's_sign": {"agree": 0, "disagree": 3}, "on_each_pair's_order": {"agree": 3, "disagree": 0}}, "HSE06-D3(BJ) against r²SCAN+rVV10": {"on_each_member's_sign": {"agree": 3, "disagree": 0}, "on_each_pair's_order": {"agree": 3, "disagree": 0}, "mean_difference": -0.123, "mean_absolute_difference_as_percent_of_the_mean_size": 16.1, "mean_absolute_difference_in_changes_between_members_as_percent_of_their_mean_size": 27.1}, "rev-vdW-DF2 against r²SCAN+rVV10": {"on_each_member's_sign": {"agree": 3, "disagree": 0}, "on_each_pair's_order": {"agree": 3, "disagree": 0}, "mean_difference": 0.277, "mean_absolute_difference_as_percent_of_the_mean_size": 36.1, "mean_absolute_difference_in_changes_between_members_as_percent_of_their_mean_size": 11.4}, "ωB97M-V against r²SCAN+rVV10": {"on_each_member's_sign": {"agree": 3, "disagree": 0}, "on_each_pair's_order": {"agree": 3, "disagree": 0}, "mean_difference": -0.0733, "mean_absolute_difference_as_percent_of_the_mean_size": 9.6, "mean_absolute_difference_in_changes_between_members_as_percent_of_their_mean_size": 15.7}, "RPBE against r²SCAN+rVV10": {"on_each_member's_sign": {"agree": 0, "disagree": 3}, "on_each_pair's_order": {"agree": 3, "disagree": 0}, "mean_difference": 1.77, "mean_absolute_difference_as_percent_of_the_mean_size": 230.9, "mean_absolute_difference_in_changes_between_members_as_percent_of_their_mean_size": 41.4}}}, {"quantity": "the adsorption energy, in eV", "methods_and_checks": ["Plane-wave PAW DFT on slabs in the DFT code, with no zero-point terms. A learned potential proposed the structures, r²SCAN+rVV10 converged them, and any other method is a single point on those. This sort of step missed our check against measurements. Against 4 measured apparent activation energies, of silanes with silica's OH and of water with Al–CH₃, with zero-point terms added, r²SCAN+rVV10 was off by 0.27 eV on average (31% of their mean size), and too low in 2. On the same structures the error was 0.26 eV (30%) in HSE06-D3(BJ), 0.28 eV (33%) in rev-vdW-DF2, 0.48 eV (56%) in RPBE. Of 5 differences over 0.3 eV between those cases, r²SCAN+rVV10 had the right sign in 3, and was off by 0.45 eV (55%) on average. One reference was measured in supercritical CO₂, and one is our slope through two measured rates. No barrier of a metal precursor, or on a nitride, was checked. As a rough test of energies, one molecule's ligand exchanges in r²SCAN+rVV10 released this share of a whole cycle's measured heat, which includes the film's condensation: 72% for Al₂O₃. RPBE has no dispersion term, so can put a state that dispersion binds, as it does a large adsorbed molecule, far too high. The methods' agreement is therefore also counted without it."], "members": [{"member": "Co", "note": "Its own record lists a doubt.", "r²SCAN+rVV10": -1.34, "HSE06-D3(BJ)": -1.38, "rev-vdW-DF2": -1.0, "RPBE": 0.53, "ωB97M-V": -1.47}, {"member": "Cu", "r²SCAN+rVV10": -1.62, "HSE06-D3(BJ)": -1.73, "rev-vdW-DF2": -1.45, "RPBE": 0.09, "ωB97M-V": -1.63}, {"member": "Ni", "note": "Its own record lists a doubt.", "r²SCAN+rVV10": -1.39, "HSE06-D3(BJ)": -1.45, "rev-vdW-DF2": -1.24, "RPBE": 0.18, "ωB97M-V": -1.43}], "agreement": {"margin": 0.03, "all methods but RPBE": {"on_each_member's_sign": {"agree": 3, "disagree": 0}, "on_each_pair's_order": {"agree": 2, "disagree": 1}}, "all methods": {"on_each_member's_sign": {"agree": 0, "disagree": 3}, "on_each_pair's_order": {"agree": 2, "disagree": 1}}, "HSE06-D3(BJ) against r²SCAN+rVV10": {"on_each_member's_sign": {"agree": 3, "disagree": 0}, "on_each_pair's_order": {"agree": 3, "disagree": 0}, "mean_difference": -0.07, "mean_absolute_difference_as_percent_of_the_mean_size": 4.8, "mean_absolute_difference_in_changes_between_members_as_percent_of_their_mean_size": 25.0}, "rev-vdW-DF2 against r²SCAN+rVV10": {"on_each_member's_sign": {"agree": 3, "disagree": 0}, "on_each_pair's_order": {"agree": 3, "disagree": 0}, "mean_difference": 0.22, "mean_absolute_difference_as_percent_of_the_mean_size": 15.2, "mean_absolute_difference_in_changes_between_members_as_percent_of_their_mean_size": 67.9}, "ωB97M-V against r²SCAN+rVV10": {"on_each_member's_sign": {"agree": 3, "disagree": 0}, "on_each_pair's_order": {"agree": 2, "disagree": 1}, "mean_difference": -0.06, "mean_absolute_difference_as_percent_of_the_mean_size": 4.1, "mean_absolute_difference_in_changes_between_members_as_percent_of_their_mean_size": 42.9}, "RPBE against r²SCAN+rVV10": {"on_each_member's_sign": {"agree": 0, "disagree": 3}, "on_each_pair's_order": {"agree": 3, "disagree": 0}, "mean_difference": 1.72, "mean_absolute_difference_as_percent_of_the_mean_size": 118.4, "mean_absolute_difference_in_changes_between_members_as_percent_of_their_mean_size": 107.1}}}, {"quantity": "the reaction energy, in eV", "methods_and_checks": ["Plane-wave PAW DFT on slabs in the DFT code, with no zero-point terms. A learned potential proposed the structures, r²SCAN+rVV10 converged them, and any other method is a single point on those. This sort of step missed our check against measurements. Against 4 measured apparent activation energies, of silanes with silica's OH and of water with Al–CH₃, with zero-point terms added, r²SCAN+rVV10 was off by 0.27 eV on average (31% of their mean size), and too low in 2. On the same structures the error was 0.26 eV (30%) in HSE06-D3(BJ), 0.28 eV (33%) in rev-vdW-DF2, 0.48 eV (56%) in RPBE. Of 5 differences over 0.3 eV between those cases, r²SCAN+rVV10 had the right sign in 3, and was off by 0.45 eV (55%) on average. One reference was measured in supercritical CO₂, and one is our slope through two measured rates. No barrier of a metal precursor, or on a nitride, was checked. As a rough test of energies, one molecule's ligand exchanges in r²SCAN+rVV10 released this share of a whole cycle's measured heat, which includes the film's condensation: 72% for Al₂O₃. RPBE has no dispersion term, so can put a state that dispersion binds, as it does a large adsorbed molecule, far too high. The methods' agreement is therefore also counted without it."], "members": [{"member": "Co", "note": "Its own record lists a doubt.", "r²SCAN+rVV10": -0.05, "HSE06-D3(BJ)": -0.16, "rev-vdW-DF2": -0.01, "RPBE": 0.39, "ωB97M-V": -0.12}, {"member": "Cu", "r²SCAN+rVV10": 0.11, "HSE06-D3(BJ)": -0.04, "rev-vdW-DF2": 0.06, "RPBE": 0.57, "ωB97M-V": 0.05}, {"member": "Ni", "note": "Its own record lists a doubt.", "r²SCAN+rVV10": 0.13, "HSE06-D3(BJ)": -0.28, "rev-vdW-DF2": 0.8, "RPBE": 0.98, "ωB97M-V": -0.18}], "agreement": {"margin": 0.03, "all methods but RPBE": {"on_each_member's_sign": {"agree": 0, "disagree": 2, "too_close_to_tell": 1}, "on_each_pair's_order": {"agree": 1, "disagree": 2}}, "all methods": {"on_each_member's_sign": {"agree": 0, "disagree": 3}, "on_each_pair's_order": {"agree": 1, "disagree": 2}}, "HSE06-D3(BJ) against r²SCAN+rVV10": {"on_each_member's_sign": {"agree": 1, "disagree": 2}, "on_each_pair's_order": {"agree": 1, "disagree": 1, "too_close_to_tell": 1}, "mean_difference": -0.223, "mean_absolute_difference_as_percent_of_the_mean_size": 231.0, "mean_absolute_difference_in_changes_between_members_as_percent_of_their_mean_size": 166.7}, "rev-vdW-DF2 against r²SCAN+rVV10": {"on_each_member's_sign": {"agree": 2, "disagree": 0, "too_close_to_tell": 1}, "on_each_pair's_order": {"agree": 2, "disagree": 0, "too_close_to_tell": 1}, "mean_difference": 0.22, "mean_absolute_difference_as_percent_of_the_mean_size": 262.1, "mean_absolute_difference_in_changes_between_members_as_percent_of_their_mean_size": 400.0}, "ωB97M-V against r²SCAN+rVV10": {"on_each_member's_sign": {"agree": 2, "disagree": 1}, "on_each_pair's_order": {"agree": 1, "disagree": 1, "too_close_to_tell": 1}, "mean_difference": -0.147, "mean_absolute_difference_as_percent_of_the_mean_size": 151.7, "mean_absolute_difference_in_changes_between_members_as_percent_of_their_mean_size": 138.9}, "RPBE against r²SCAN+rVV10": {"on_each_member's_sign": {"agree": 2, "disagree": 1}, "on_each_pair's_order": {"agree": 2, "disagree": 0, "too_close_to_tell": 1}, "mean_difference": 0.583, "mean_absolute_difference_as_percent_of_the_mean_size": 603.4, "mean_absolute_difference_in_changes_between_members_as_percent_of_their_mean_size": 227.8}}}]}